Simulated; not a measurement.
{"step": "Sc(CH3NC(CH3)NCH2)* → Sc* + CH3NC(CH3)NCH2*", "face": "ScSi(010)", "about": "Part of a network of reactions for the thermal atomic layer deposition of ScSi on itself. The slab was cut from the crystal at rev-vdW-DF2's lattice (a = 3.975, b = 9.870, c = 3.658 Å), and is 7.6 Å thick, with its lowest 50% of atoms held and Sc and Si outermost. In rev-vdW-DF2 it had the lowest surface energy of 26 endings of 9 low-index faces that aren't polar, each in its smallest cell, at chemical potentials midway between those of the film's equilibria with its two neighbouring solids. In rev-vdW-DF2's tests of this slab with Cl, CO and an adatom, a finer k-mesh than the energies' moved an energy of adsorption by up to 0.01 eV (0.6%), a wider cell (where the site was the same) by 0.007 eV (0.3%), and more held layers by 0.02 eV (1.1%), where the percentages are of those energies' mean size. Its low work function can bring the program's warning of density in the vacuum, but 7.5 Å more vacuum moved the energies of HN(CH₃)₂, CH₃ and Br by at most 0.001 eV (0.1% of their binding).", "method": "Plane-wave PAW DFT in our DFT code. rev-vdW-DF2 made the structures and vibrations, from starts that learned potentials proposed, and r²SCAN+rVV10, optB88-vdW and RPBE are single points on those structures. optB88-vdW is close kin to rev-vdW-DF2, so their agreement shows little, and RPBE has no dispersion, so it binds large fragments too weakly. A star marks what is adsorbed. Each fragment is alone in its cell on a clean face, where a film that grows is crowded and rough. Energies are electronic, with no zero-point energy unless they say so. The slab is Sc32Si32, with its lowest 32 atoms held, in a cell of 1.16 nm² by 25 Å, with a dipole correction. Its k-mesh is 2×2 shifted for structures and 3×3 for energies, which are extrapolated from a Gaussian smearing of 0.2 eV. Each energy had a search for lower electronic states. rev-vdW-DF2's also tested for a magnet, and the other methods have spin only where it found one. Wavenumbers are with the slab held still, so by the reduced mass the stretch of a bond to one of its atoms is too low, by up to about half where that atom is much the lighter. Reactants and products are each at their lowest found, and apart, from runs that aren't among those timed here. Atoms count as bonded within 1.22 times the sum of their covalent radii plus 0.1 Å, and hollows of different stacking aren't told apart.", "search": "The learned potential PET-MAD began 32 scans, and refined the lowest, which it also tried at 24 other places. Another learned potential climbed from 32 copies of the lowest tops. DFT tried 3 of the lowest paths, and a lower one may exist. Moves between sites and conformers are taken to be faster than the step. One calculator jumped between all these structures, which is the likely cause of any warning on its trajectory's energy.", "known_errors": ["Against 15 barriers of small molecules on Ru, Rh, Ir and NiAl, derived from measurements (three are those of functionals that match molecular beams, one of them RPBE), the mean absolute error was 0.41 eV (46% of the mean size) in rev-vdW-DF2, 0.50 (55%) in r²SCAN+rVV10, 0.35 (39%) in optB88-vdW and 0.16 (18%) in RPBE. On average rev-vdW-DF2 put the 7 from the gas 0.56 eV (77%) too low, the 5 splittings on the surface 0.29 eV (31%) too low and the 3 recombinations 0.28 eV (22%) too high. In rev-vdW-DF2, 29 differences between them of over 0.2 eV (0.87 on average) were 58% off, and 86% had the right sign. So rev-vdW-DF2 missed our pass mark (0.2 eV and 25%, with differences under 50% off and 85% right in sign). RPBE met it. Trends between faces are barely tested. No measured case had a halogen, a precursor or a large ligand, or was on Mo or a silicide.", "In all 26 whole reactions that were checked against tabulated enthalpies (of metal halides, carbonyls and RuO₄), all four methods put the way from the gaseous precursor to the film too far uphill, by a mean 1.6 to 1.9 eV a molecule (47% to 57% of the mean size). Their spread doesn't show this error, and how it's shared among the steps is unknown.", "A random 162 steps were searched again on PET-MAD alone, about three times as hard and from another seed. In rev-vdW-DF2 its top was over 0.1 eV lower (about 14% of a typical barrier) in 24, and that much higher in 11. Only 10 of the lower ones were converged saddles that lead to the products, and those were at most 0.5 eV lower.", "As a test of the program alone, VASP made r²SCAN+rVV10 single points on the same structures for 1099 steps of smaller fragments without spin. Its barriers differed from our DFT code's by a mean 0.004 eV (0.6% of their mean size), and by at most 0.03."], "outcome": "The top is a saddle that was converged on DFT's forces, with a negative curvature along its mode. DFT relaxations from its two sides gave the structures before and after it. Those could stop at 0.05 eV/Å, so either may be a shelf and no true minimum.", "top_above_the_reactants_eV": {"rev-vdW-DF2": 1.63, "r²SCAN+rVV10": 1.83, "optB88-vdW": 1.59, "RPBE": 1.56, "range": "0.27 eV, 16% of their mean size (0.24 eV without RPBE)"}, "reaction_energy_eV": {"rev-vdW-DF2": 1.33, "r²SCAN+rVV10": 1.5, "optB88-vdW": 1.31, "RPBE": 1.13, "range": "0.37 eV, 28% of their mean size (0.19 eV without RPBE)", "signs": "agree"}, "rates": {"about": "By transition-state theory, at kT/h over the highest in free energy of the top and the two sides, with no tunnelling, diffusion or count of equivalent paths. Where two fragments meet, a constant is per site, and is to be multiplied by both coverages. The adsorbate's atoms vibrate harmonically on a rigid slab, with imaginary modes and those under 50 cm⁻¹ raised to that, which understates the entropy of what is loosely bound.", "°C": [200, 300, 400], "forward": {"rev-vdW-DF2_zero_point_change_to_the_top_eV": -0.01, "rev-vdW-DF2_prefactor_over_the_top_at_300_°C_per_s": "3.2e+12", "log10_rate_constant_per_s": {"rev-vdW-DF2": [-4.8, -1.7, 0.4], "r²SCAN+rVV10": [-6.8, -3.5, -1.1], "optB88-vdW": [-4.3, -1.4, 0.7], "RPBE": [-4.0, -1.1, 0.9], "range": [2.8, 2.4, 2.0], "range_without_RPBE": [2.5, 2.1, 1.8]}}, "backward": {"rev-vdW-DF2_zero_point_change_to_the_top_eV": 0.0, "rev-vdW-DF2_prefactor_over_the_top_at_300_°C_per_s": "1.4e+12", "log10_rate_constant_per_s": {"rev-vdW-DF2": [9.0, 9.5, 9.9], "r²SCAN+rVV10": [8.7, 9.3, 9.7], "optB88-vdW": [9.2, 9.7, 10.1], "RPBE": [7.7, 8.5, 9.0], "range": [1.5, 1.2, 1.1], "range_without_RPBE": [0.5, 0.4, 0.4]}}}, "in_rev-vdW-DF2": {"apart": {"Sc(CH3NC(CH3)NCH2)*": "Sc to 4 Sc and 1 Si; C to 1 Sc; N to 1 Sc (×2)", "Sc*": "Sc to 4 Sc and 1 Si", "CH3NC(CH3)NCH2*": "C to 2 Sc; N to 1 Sc (×2)"}, "along_the_path": {"before": {"eV_against_the_top_on_the_structures_mesh": -1.43, "parting_Sc1–N11_Å": 2.21, "bonded": "Sc to 4 Sc and 1 Si; C to 1 Sc; N to 1 Sc (×2)"}, "top": {"eV_against_the_top_on_the_structures_mesh": 0.0, "parting_Sc1–N11_Å": 4.23, "bonded": "Sc to 2 Sc and 2 Si; C to 2 Sc; N to 1 Sc (×2)"}, "after": {"eV_against_the_top_on_the_structures_mesh": -0.39, "parting_Sc1–N11_Å": 5.86, "bonded": "Sc to 4 Sc and 1 Si; C to 2 Sc; N to 1 Sc (×2)"}}, "at_the_top": {"bonds_to_the_slab_Å": {"Sc1–Si(s)": [2.86, 3.07], "Sc1–Sc(s)": [2.89, 2.91], "C2–Sc(s)": [2.45, 2.48], "N5–Sc(s)": [2.13], "N11–Sc(s)": [2.17]}, "own_bonds_Å": {"C2–N5": 1.45, "N5–C6": 1.33, "C6–C7": 1.51, "C6–N11": 1.34, "N11–C12": 1.46}, "bader_charge_e": -0.93, "bader_charges_e": {"Sc1": 0.34, "C2": -0.11, "N5": -1.22, "C6": 1.02, "C7": 0.01, "N11": -1.2, "C12": 0.32}, "work_function_eV": {"clean": 2.93, "with_it": 3.01}, "d_band_centre_of_the_bonded_atoms_when_clean_eV": 1.38, "moment_of_the_cell_μB": 1.51, "largest_move_of_a_slab_atom_Å": 0.37, "wavenumbers_cm-1": "26i 58 87 107 120 134 155 163 173 190 225 254 316 350 396 507 526 533 636 796 914 980 999 1032 1073 1090 1126 1136 1337 1364 1385 1394 1413 1427 1435 1451 1476 2770 2879 2914 2926 2931 2947 2990 3050", "structure_Å": "Sc1 0.00 0.00 2.03; C2 5.20 3.01 2.04; H3 5.79 2.28 2.63; H4 5.48 4.04 2.38; N5 3.77 2.79 2.08; C6 2.95 3.58 2.78; C7 3.42 4.20 4.07; H8 3.54 5.30 3.97; H9 4.39 3.78 4.38; H10 2.69 4.03 4.87; N11 1.72 3.86 2.31; C12 0.77 4.52 3.19; H13 -0.17 4.69 2.64; H14 1.12 5.50 3.56; H15 0.50 3.89 4.07; Si(s) -1.06 -1.20 -0.35; Si(s) 1.33 1.40 -0.35; Sc(s) 1.65 -1.29 0.00; Sc(s) -1.39 1.49 -0.03; Sc(s) 6.41 4.04 0.15; Sc(s) 4.11 1.71 0.28; Sc(s) 1.16 4.08 0.22"}}, "run_times": ["a search for a fragment's poses with the learned potential PET-MAD (79 atoms): 489 s on 16 vCPUs (AMD EPYC).", "a search for a step's saddles with the learned potential PET-MAD (79 atoms): 1,704 s on 16 vCPUs (Intel Xeon).", "rev-vdW-DF2 search for a saddle and its ends in our DFT code, with the learned potential PET-MAD choosing the steps, 2 runs (79 atoms): 849 to 1,356 s each on 16 vCPUs (AMD EPYC).", "rev-vdW-DF2 relaxation of a slab in our DFT code (64 atoms): 66 s on 16 vCPUs (Intel Xeon).", "rev-vdW-DF2 single point on a slab in our DFT code, with a search for lower electronic states, 3 runs (64 to 79 atoms): 26 to 917 s each on 16 vCPUs (AMD EPYC, Intel Xeon).", "r²SCAN+rVV10 single point on a slab in our DFT code, with a search for lower electronic states, 2 runs (64 to 79 atoms): 99 to 1,245 s each on 16 vCPUs (AMD EPYC, Intel Xeon).", "optB88-vdW single point on a slab in our DFT code, with a search for lower electronic states, 2 runs (64 to 79 atoms): 34 to 196 s each on 16 vCPUs (AMD EPYC).", "RPBE single point on a slab in our DFT code, with a search for lower electronic states, 2 runs (64 to 79 atoms): 48 to 233 s each on 16 vCPUs (AMD EPYC, Intel Xeon).", "searches for saddles and their ends with a learned potential, and not DFT (79 atoms): 35 s on one shared H100.", "rev-vdW-DF2 force constants of an adsorbate by finite differences in our DFT code, 3 runs (79 atoms): 1,004 to 2,951 s each on 16 vCPUs (AMD EPYC, Intel Xeon)."]}